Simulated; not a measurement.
{"material": "amorphous SiO₂/largely crystalline HfO₂ with an oxide layer of 50% Be and 50% La, at 3.6×10¹⁴ cations/cm²", "family": "thinner and thicker dipole layers between amorphous silica and largely crystalline hafnia", "design": {"dopant": "La", "codopant": "Be", "share": 50, "cations": 4}, "added_cations_1e14_per_cm2": {"Be": 1.81, "La": 1.81}, "method": "Learned potentials made this structure. NEP89 quenched the two films, and PET-MAD relaxed them, and then, with every mass set to 25 u, melted the middle of the stack at 5000 K, held it at 3200 K for 4.5 ps, cooled it to 1400 K in 9 ps and then to 100 K, and relaxed it. r²SCAN at 500 eV (PAW, Γ point, dipole correction) then relaxed it for up to 12 steps, towards 0.12 eV/Å. Atoms tagged 0 stayed where the potentials put them, and those tagged 2 moved as one body. The undoped stacks' and crystalline oxides' values were calculated beforehand in the DFT code, with the same PAW files. A threshold shift is the vacuum step of a blank, which is the same stack with a layer of HfO₂, less this stack's. The blank's layer has as many cations as this one. What HSE06 adds to the blank is taken from a blank with eight. No cell was tested for whether bonds still join the silica to the hafnia.", "check_against_measurements": "At this dose the method failed its check. With La, Al and Y, mean shifts from the blank were 0.165 V off, where predicting no shift gives 0.166, though the three came out in the measured order. From the stack with no layer, which wasn't the check's zero, they were 0.05 V off. The measured values were interpolated or scaled from other doses, and the other elements and quantities are unchecked at this one. No measured shift was compared for Be. Measured with La alone, in other stacks: −55 mV for each 10¹⁴/cm² (Suarez-Segovia et al., IEEE Electron Device Letters), and −0.35 V from a cap of unknown dose (Sato et al., VLSI Symposium 2008).", "limits": "There is no silicon channel, gate metal or fixed charge, and the layer was put at the interface by hand. The potentials have no explicit long-range electrostatics. PET-MAD's energies favour large dipoles more than r²SCAN's do, so it probably exaggerates differences between layers. The slab's free faces can set its gap. The melt's height is fixed by an assumed volume for each oxide, which the added thickness mostly repeats.", "note": "This is one small glass. Its step scatters from glass to glass by 0.6 to 1.2 V, depending on the layer, so only the mean of many is a prediction. A state's shares are as the DFT code divides it among the atoms, and another division would give other shares.", "zero_of_the_shifts": "The blank only adds HfO₂ to HfO₂, which should shift nothing, yet its vacuum step lies 0.21 ± 0.05 V from that of the stack with no layer, for an unknown cause. So the zero of these shifts is unsure by about that much, and those from the blank were mostly more negative than the measured ones.", "threshold_shift_of_all_cells_V": {"mean": -0.301, "standard_error": 0.077, "cells": 127, "mean_from_the_stack_with_no_layer": -0.089}, "r2SCAN": {"vacuum_step_hafnia_less_silica_eV": -2.364, "slab_gap_eV": 3.848, "highest_filled_state_shares": {"Si": 0.04, "O": 0.94, "Hf": 0.01, "Be": 0.0, "La": 0.01}, "lowest_empty_state_shares": {"Si": 0.0, "O": 0.39, "Hf": 0.6, "Be": 0.0, "La": 0.0}, "threshold_shift_V": 0.391, "largest_force_left_eV_per_angstrom": 0.1, "dopants": {"Be": {"effective_coordination_number": 2.95, "oxygen_bond_angstrom": 1.558, "share_of_its_oxygens_on_Si": 1.0, "share_of_its_oxygens_on_Hf": 0.0}, "La": {"effective_coordination_number": 5.88, "oxygen_bond_angstrom": 2.449, "share_of_its_oxygens_on_Si": 0.73, "share_of_its_oxygens_on_Hf": 0.45}}, "Si_O_Si_bridges": 41, "oxygens_on_one_Si": 14, "O_O_bonds": 0}, "structure_from_the_learned_potentials": {"cell_angstrom": [10.5, 10.5, 27.0], "elements": "Si O O O O O Si Si Si O O Si O O O O Si O Si O O Si Si O O O Si O O Si O O Si Si O Si O Si O O Si Si Si O O O O O Si O O O O O O O O O Si O O O Si O Si O Si O O O Si O Hf Hf Hf O O O O O O O O O O O O Hf Hf Hf O O Hf Hf Hf O Hf Hf O Hf Hf O O O O O Hf O O O Hf Hf O Hf O O O Hf O Hf O O O O O O O O Hf O O O O O O Hf Hf Hf O Hf O O O O Be O O La O O O Be La", "tags": "111000101110100101011000000101000111100011001001010100101011011010010101222211222112211111121122212121211122111121112212211112222212212122211122111111111", "positions_angstrom": [[9.54, 5.13, 11.203], [9.038, 5.141, 9.678], [4.465, 10.034, 9.615], [1.648, 9.165, 5.462], [3.771, 7.743, 5.085], [7.476, 1.032, 5.726], [4.276, 1.899, 12.656], [8.667, 5.42, 8.139], [7.462, 8.802, 14.79], [9.649, 8.943, 11.101], [6.733, 3.297, 10.874], [5.131, 8.196, 5.872], [1.981, 9.462, 10.791], [7.151, 5.95, 8.019], [3.136, 3.356, 7.028], [7.706, 10.203, 15.583], [9.757, 3.975, 6.116], [9.262, 3.78, 12.071], [4.71, 3.02, 7.0], [5.561, 0.888, 13.038], [2.031, 4.13, 9.358], [0.182, 9.459, 6.079], [2.316, 7.725, 5.781], [6.136, 0.165, 7.748], [9.752, 8.157, 5.741], [8.655, 4.036, 7.305], [6.038, 0.501, 6.188], [0.493, 0.428, 12.412], [9.465, 2.635, 5.311], [1.898, 4.249, 11.001], [4.958, 1.707, 6.062], [1.26, 6.576, 5.362], [10.224, 6.617, 5.926], [3.567, 9.076, 10.57], [2.495, 4.892, 14.52], [5.641, 2.452, 10.067], [6.006, 7.424, 18.306], [5.891, 5.716, 7.03], [1.317, 1.88, 8.329], [0.708, 3.971, 6.833], [6.077, 10.151, 9.255], [3.718, 4.759, 13.4], [0.189, 0.71, 8.488], [9.818, 6.382, 7.498], [6.011, 8.919, 14.071], [0.458, 9.828, 7.654], [9.933, 0.17, 5.363], [6.507, 1.028, 10.067], [9.016, 1.282, 6.079], [4.33, 2.187, 11.038], [6.062, 6.858, 5.856], [10.397, 0.555, 10.027], [9.345, 1.273, 7.7], [4.539, 5.926, 7.921], [3.585, 7.639, 9.775], [2.402, 7.455, 7.391], [8.901, 6.392, 11.99], [9.585, 5.311, 5.188], [0.399, 9.93, 11.155], [3.142, 4.905, 11.856], [4.741, 8.423, 7.442], [4.471, 9.106, 11.956], [8.625, 6.578, 13.563], [5.104, 2.772, 8.544], [5.778, 9.761, 12.681], [5.697, 9.625, 5.365], [1.774, 3.389, 7.899], [0.666, 5.293, 11.266], [5.662, 4.224, 6.43], [4.756, 5.83, 13.934], [3.788, 7.325, 8.198], [7.134, 9.026, 9.655], [4.284, 4.478, 21.475], [7.784, 9.73, 21.494], [6.034, 1.813, 20.379], [7.784, 0.698, 20.101], [2.559, 7.285, 18.209], [6.023, 2.271, 18.226], [6.035, 8.436, 21.863], [4.285, 3.225, 19.891], [7.788, 8.479, 19.908], [0.832, 10.139, 16.122], [2.938, 1.151, 13.107], [6.032, 5.625, 21.908], [6.03, 0.379, 21.915], [0.799, 7.281, 16.325], [7.689, 2.036, 16.359], [2.424, 6.036, 16.382], [4.27, 8.516, 17.741], [5.917, 6.052, 15.532], [6.173, 10.019, 17.98], [4.284, 0.697, 20.093], [9.559, 5.946, 16.612], [0.803, 3.383, 17.769], [4.283, 9.732, 21.49], [0.783, 0.699, 20.094], [0.784, 4.479, 21.481], [7.891, 3.424, 17.765], [4.286, 8.477, 19.907], [5.979, 0.868, 16.558], [7.782, 4.477, 21.479], [7.202, 6.047, 14.005], [2.534, 0.382, 21.911], [9.6, 4.558, 18.135], [9.419, 1.826, 14.343], [2.492, 2.007, 18.227], [2.535, 7.068, 20.388], [9.53, 3.186, 21.854], [9.59, 2.061, 18.052], [0.942, 2.142, 16.139], [4.215, 3.34, 17.773], [0.706, 8.761, 17.705], [9.537, 8.438, 21.864], [7.692, 8.696, 17.877], [0.632, 4.736, 16.247], [2.492, 9.794, 18.04], [7.784, 5.953, 20.095], [9.533, 1.816, 20.383], [4.173, 7.144, 16.21], [9.535, 7.069, 20.389], [2.536, 5.626, 21.908], [2.578, 4.57, 17.778], [4.296, 10.017, 16.27], [9.415, 7.327, 18.169], [4.252, 1.985, 16.284], [2.535, 3.186, 21.846], [0.779, 3.226, 19.897], [9.535, 0.381, 21.915], [2.534, 1.815, 20.377], [7.783, 3.226, 19.894], [1.486, 2.884, 11.799], [9.534, 5.626, 21.909], [0.785, 5.95, 20.095], [7.274, 7.742, 16.06], [0.784, 8.476, 19.907], [9.606, 0.947, 16.127], [0.784, 9.732, 21.49], [6.034, 7.068, 20.387], [6.033, 3.184, 21.848], [2.566, 0.664, 16.594], [5.154, 4.624, 16.704], [8.691, 8.2, 13.942], [4.285, 5.951, 20.09], [2.534, 8.438, 21.861], [1.664, 1.412, 12.324], [7.271, 9.799, 12.05], [9.379, 9.828, 17.66], [8.147, 1.779, 11.93], [7.705, 5.054, 16.556], [4.449, 3.288, 13.462], [9.704, 5.792, 14.494], [8.102, 9.067, 10.877], [0.33, 3.644, 14.014]]}, "structure_after_r2SCAN": {"cell_angstrom": [10.5, 10.5, 27.0], "elements": "Si O O O O O Si Si Si O O Si O O O O Si O Si O O Si Si O O O Si O O Si O O Si Si O Si O Si O O Si Si Si O O O O O Si O O O O O O O O O Si O O O Si O Si O Si O O O Si O Hf Hf Hf O O O O O O O O O O O O Hf Hf Hf O O Hf Hf Hf O Hf Hf O Hf Hf O O O O O Hf O O O Hf Hf O Hf O O O Hf O Hf O O O O O O O O Hf O O O O O O Hf Hf Hf O Hf O O O O Be O O La O O O Be La", "tags": "111000101110100101011000000101000111100011001001010100101011011010010101222211222112211111121122212121211122111121112212211112222212212122211122111111111", "positions_angstrom": [[9.464, 5.177, 11.135], [9.083, 5.029, 9.613], [4.288, 10.061, 9.528], [1.648, 9.165, 5.462], [3.771, 7.743, 5.085], [7.476, 1.032, 5.726], [4.12, 1.952, 12.737], [8.667, 5.42, 8.139], [7.394, 8.852, 14.526], [9.45, 9.058, 11.055], [6.582, 3.276, 10.914], [5.131, 8.196, 5.872], [1.822, 9.416, 10.707], [7.151, 5.95, 8.019], [3.136, 3.356, 7.028], [7.568, 10.267, 15.302], [9.757, 3.975, 6.116], [9.101, 3.876, 12.008], [4.71, 3.02, 7.0], [5.305, 0.875, 13.271], [1.955, 4.184, 9.319], [0.182, 9.459, 6.079], [2.316, 7.725, 5.781], [6.136, 0.165, 7.748], [9.752, 8.157, 5.741], [8.655, 4.036, 7.305], [6.038, 0.501, 6.188], [0.448, 0.373, 12.415], [9.465, 2.635, 5.311], [1.786, 4.24, 10.937], [4.958, 1.707, 6.062], [1.26, 6.576, 5.362], [10.224, 6.617, 5.926], [3.419, 9.097, 10.506], [2.345, 4.969, 14.333], [5.515, 2.421, 10.098], [5.719, 7.599, 17.884], [5.891, 5.716, 7.03], [1.317, 1.88, 8.329], [0.708, 3.971, 6.833], [5.921, 10.14, 9.236], [3.602, 4.818, 13.27], [0.189, 0.71, 8.488], [9.818, 6.382, 7.498], [5.831, 8.858, 14.033], [0.458, 9.828, 7.654], [9.933, 0.17, 5.363], [6.344, 0.991, 10.087], [9.016, 1.282, 6.079], [4.211, 2.099, 11.102], [6.062, 6.858, 5.856], [10.347, 0.621, 10.025], [9.345, 1.273, 7.7], [4.539, 5.926, 7.921], [3.552, 7.637, 9.774], [2.402, 7.455, 7.391], [8.747, 6.497, 11.714], [9.585, 5.311, 5.188], [0.272, 9.945, 11.121], [3.069, 4.857, 11.721], [4.741, 8.423, 7.442], [4.262, 9.228, 11.929], [8.434, 6.717, 13.273], [5.104, 2.772, 8.544], [5.559, 9.801, 12.709], [5.697, 9.625, 5.365], [1.774, 3.389, 7.899], [0.587, 5.302, 11.314], [5.662, 4.224, 6.43], [4.579, 5.97, 13.709], [3.788, 7.325, 8.198], [6.912, 8.986, 9.71], [3.958, 4.649, 21.094], [7.458, 9.901, 21.112], [5.708, 1.984, 19.997], [7.458, 0.869, 19.72], [2.238, 7.471, 17.856], [5.7, 2.389, 17.836], [5.71, 8.607, 21.481], [3.959, 3.396, 19.509], [7.462, 8.65, 19.527], [0.494, 10.314, 15.758], [2.723, 1.348, 13.281], [5.706, 5.796, 21.527], [5.705, 0.55, 21.533], [0.488, 7.475, 15.973], [7.345, 2.18, 15.941], [2.118, 6.232, 16.101], [3.984, 8.73, 17.345], [5.7, 6.281, 15.296], [5.841, 10.17, 17.502], [3.958, 0.868, 19.712], [9.214, 6.146, 16.3], [0.492, 3.572, 17.426], [3.958, 9.903, 21.109], [0.458, 0.87, 19.713], [0.458, 4.65, 21.099], [7.539, 3.556, 17.369], [3.96, 8.648, 19.526], [5.63, 1.036, 16.075], [7.457, 4.648, 21.098], [6.968, 6.342, 13.711], [2.208, 0.553, 21.53], [9.246, 4.72, 17.77], [9.162, 1.918, 14.012], [2.171, 2.164, 17.843], [2.21, 7.239, 20.006], [9.205, 3.357, 21.472], [9.244, 2.239, 17.677], [0.626, 2.336, 15.792], [3.907, 3.503, 17.406], [0.421, 8.939, 17.35], [9.211, 8.609, 21.483], [7.44, 8.933, 17.53], [0.356, 4.964, 15.97], [2.201, 9.976, 17.619], [7.459, 6.124, 19.714], [9.207, 1.987, 20.001], [3.88, 7.327, 15.882], [9.21, 7.24, 20.007], [2.21, 5.797, 21.527], [2.282, 4.74, 17.47], [3.959, 10.186, 15.835], [9.143, 7.513, 17.861], [3.932, 2.171, 15.904], [2.209, 3.357, 21.465], [0.454, 3.397, 19.515], [9.209, 0.552, 21.534], [2.208, 1.986, 19.996], [7.458, 3.397, 19.512], [1.335, 2.859, 11.677], [9.208, 5.797, 21.527], [0.46, 6.122, 19.713], [7.373, 7.785, 15.813], [0.459, 8.647, 19.525], [9.311, 1.091, 15.808], [0.458, 9.904, 21.108], [5.709, 7.239, 20.006], [5.707, 3.355, 21.466], [2.253, 0.84, 16.144], [4.912, 4.824, 16.454], [8.617, 8.328, 13.638], [3.96, 6.122, 19.708], [2.208, 8.609, 21.479], [1.525, 1.439, 12.33], [7.053, 9.873, 12.087], [9.126, 10.036, 17.423], [8.125, 1.794, 11.826], [7.402, 5.172, 16.159], [4.39, 3.384, 13.427], [9.461, 5.888, 14.201], [7.897, 9.11, 10.896], [0.176, 3.803, 13.822]]}, "run_times": ["melt and quench of 2 cells with the learned potential PET-MAD, 64 runs (153 atoms): 1,815 to 4,744 s each on 4 vCPUs (AMD EPYC, Intel Xeon).", "r²SCAN relaxation, 127 runs (153 atoms): 96 to 649 s each on 16 vCPUs (AMD EPYC, Intel Xeon).", "HSE06 single point, 4 runs (153 atoms): 370 to 755 s each on 16 vCPUs (AMD EPYC, Intel Xeon)."]}